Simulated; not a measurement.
{"formula": "C6H11N3", "space_group": "C2/c", "property": "refractive index and optical absorption", "method": {"name": "r²SCAN+rVV10 by independent particles, moved to HSE06's gap, without excitons, local fields, phonons or spin–orbit coupling", "program": "dft", "known_error": "In our tests on three crystals of molecules or rare-gas atoms the refractive index was 6 to 9% too high, partly because their relaxed cells are denser than the measured ones."}, "notes": ["The onsets rest on HSE06's gap, which is too narrow in such crystals, and leave out excitons, which lower a real edge and so take back much of that error, or reverse it. In our two tests, that gap lay 0.3 and 0.4 eV above the measured edge of absorption.", "Coordinates of k are in the reciprocal axes of the conventional cell.", "The remaining notes are on the crystal's structure and ground state.", "In a crystal of molecules, the gap in r²SCAN+rVV10 was typically 35 to 45% narrower than by G₀W₀ in our tests."], "values": {"refractive_index_at_long_wavelengths": 1.64, "electronic_permittivity": 2.7, "refractive_index_at_589_nm": 1.66, "refractive_index_at_589_nm_by_polarisation": {"nearly perpendicular to the ab plane": 1.61, "at 4° from a": 1.68, "along b": 1.71}, "birefringence_at_long_wavelengths": 0.09, "birefringence_at_589_nm": 0.098, "abbe_number": 45, "onset_of_direct_absorption_at_1_per_μm_eV": 5.43, "onset_above_band_gap_eV": 0.06, "onset_of_direct_absorption_at_10_per_μm_eV": 5.61, "direct_absorption_at_589_nm_per_μm": 0, "efficiency_of_an_ideal_solar_cell_0.5_μm_thick_by_direct_absorption_percent": 0.0}, "structure": {"cell": {"a": 18.629, "b": 7.373, "c": 9.602, "beta": 101.21}, "sites": [["C", "8f", 0.049, 0.2235, 0.0972], ["C", "8f", 0.0766, 0.3555, -0.0039], ["C", "8f", 0.1001, 0.0807, 0.6864], ["C", "8f", 0.1586, 0.1373, 0.0509], ["C", "8f", 0.1558, 0.2173, 0.6544], ["C", "8f", 0.2286, 0.1232, 0.6586], ["H", "8f", 0.0089, 0.1883, 0.4318], ["H", "8f", 0.0447, 0.3409, 0.8872], ["H", "8f", 0.0459, 0.1421, 0.6764], ["H", "8f", 0.0605, 0.2759, 0.207], ["H", "8f", 0.072, 0.4965, 0.0274], ["H", "8f", 0.1162, 0.0299, 0.7958], ["H", "8f", 0.137, 0.2745, 0.5484], ["H", "8f", 0.1619, 0.3268, 0.7321], ["H", "8f", 0.2321, 0.2841, 0.3751], ["H", "8f", 0.2481, 0.4186, 0.2321], ["H", "8f", 0.2653, 0.0922, 0.0396], ["N", "8f", 0.0951, 0.067, 0.0851], ["N", "8f", 0.1529, 0.3031, 0.002], ["N", "8f", 0.2185, 0.0318, 0.0621]], "relaxed_in": "r²SCAN+rVV10", "starting_structure": "a measured one from the Crystallography Open Database"}, "ground_state": {"method": "r²SCAN+rVV10", "program": "dft", "energy_above_hull_meV_per_atom": 141, "magnetic_order": "none"}, "notes_on_the_results": {"notes": ["Every transition is moved up by 0.98 eV, which makes the least direct gap 5.39 eV, as in HSE06. The band gap in HSE06 is 5.37 eV, and without phonons nothing is absorbed between the two.", "The transition across r²SCAN+rVV10's least direct gap, at a point near k = (0, 0.2, 0), is weak: its Kane energy 2|p|²/m is 0.03 eV, as a mean over polarisations. The first transition at that point whose mean Kane energy is 1 eV or more lies 1.05 eV higher.", "Some polarisation reaches 1 per μm at 5.41 eV, and at 5.56 eV all of them do, a spread of 0.15 eV. The first polarisation lies at 32° from a and the last at 32° from a, 0° apart.", "Up to 12 eV, the mean ε₂, smoothed by 0.1 eV, has peaks of 1.4 at 5.8 eV and 2.3 at 6.5 eV.", "The remaining notes are on the crystal's structure and ground state.", "Its volume ends 6% smaller than in the measured structure from which it began. The calculation leaves out thermal and zero-point expansion."]}, "run_times": {"this_property": ["HSE06 single point with band energies (80 atoms, 9 k-points, bands at 7 k-points): 54 s on 16 vCPUs (Intel Xeon).", "r²SCAN+rVV10 single point with independent-particle optics (80 atoms, 36 k-points, 272 bands, k·p interpolation between the k-points): 51 s on 16 vCPUs (Intel Xeon).", "r²SCAN+rVV10 single point with independent-particle optics (80 atoms, 36 k-points, 1 k-point for the optics, 113 empty bands): 67 s on 16 vCPUs (Intel Xeon).", "Together these used 46 vCPU-minutes."]}}